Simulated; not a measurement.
{"formula": "SrHfN2", "space_group": "R-3m", "property": "electronic permittivity and Born charges", "method": {"name": "HSE06 perturbation theory, with the ions held, on the structure from r²SCAN", "program": "dft", "known_error": "In our tests of HSE06 on 19 crystals without moments, the electronic permittivity was typically 2% from the measured one, and at worst 35% too low."}, "notes": ["The indices and the reflectance, at normal incidence, hold well below the gap and above the vibrations, and the polarisability is by Clausius and Mossotti's relation. A single permittivity is a mean over directions, and the single index and the reflectance follow from the mean electronic permittivity. The principal indices are listed lowest first, and the birefringence is their spread.", "Tensors have x along a and y in the plane of a and b, and a Born tensor is that of the atom at its site's listed position, with a row for each direction of the field.", "The structure's stability wasn't tested in HSE06.", "The values leave out spin–orbit coupling.", "The remaining notes are on the crystal's structure and ground state.", "A real form can lie above another if it is made at high pressure or temperature. DFT can also misrank two forms, as r²SCAN puts rutile above anatase, and hcp Co above bcc."], "caution": "Some of these results are doubtful; see the notes after them.", "values": {"electronic_permittivity": 7.45, "refractive_index": 2.73, "principal_refractive_indices": [2.627, 2.779, 2.779], "birefringence": 0.152, "reflectance_below_the_gap": 0.215, "electronic_polarisability_Å3_per_formula_unit": 9.3, "electronic_permittivity_tensor": [[7.72, 0, 0], [0, 7.72, 0], [0, 0, 6.9]], "born_charges_e": [{"site": "Sr", "mean": 2.89, "tensor": [[2.39, 0, 0], [0, 2.39, 0], [0, 0, 3.89]]}, {"site": "Hf", "mean": 5.17, "tensor": [[6.1, 0, 0], [0, 6.1, 0], [0, 0, 3.31]]}, {"site": "N", "mean": -4.03, "tensor": [[-4.24, 0, 0], [0, -4.24, 0], [0, 0, -3.6]]}]}, "structure": {"cell": {"a": 3.341, "c": 17.712}, "sites": [["Sr", "3a", 0, 0, 0], ["Hf", "3b", 0, 0, 0.5], ["N", "6c", 0, 0, 0.2328]], "relaxed_in": "r²SCAN", "starting_structure": "a calculated one from the Materials Project"}, "ground_state": {"method": "r²SCAN", "program": "dft", "energy_above_hull_meV_per_atom": 17, "magnetic_order": "none"}, "notes_on_the_results": {"notes": ["Where the gap without exact exchange is narrow or closed, as it is here, HSE06's electronic permittivity can be far off.", "The remaining notes are on the crystal's structure and ground state.", "The crystal lies 17 meV per atom above another structure of this formula, one from the Materials Project in space group P4/nmm.", "At its size, the gap in r²SCAN is typically 20 to 40% too narrow, by our tests, and can be under half the real one."]}, "run_times": {"this_property": ["HSE06 single point (4 atoms, 196 k-points): 8 s on 16 vCPUs (AMD EPYC).", "HSE06 DFPT permittivity and Born charges with their ground state (4 atoms, 196 k-points, 1,728-point k-mesh for the field's response in a reduced basis, 3,840-point k-mesh for the sum of the electric susceptibility, 4×4×4 k-mesh for the exact exchange in that response): 5.6 min on 32 vCPUs (AMD EPYC).", "Together these used 3.0 vCPU-hours."]}}